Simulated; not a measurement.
{"material": "amorphous Si₅₄Ca₃₅La₁₁ oxide", "nominal_atomic_percent": {"Ca": 13.49, "La": 4.24, "O": 61.46, "Si": 20.81}, "how_its_cells_were_made": "The learned potential PET-MAD-S 1.6 cooled 6 melts of about 99 atoms (starting temperature 3200 to 4000 K) at 71 to 88 K/ps, with its pressure corrected to DFT's, to 45% of their starting temperature, and then to 300 K in a few ps. VASP, in r²SCAN+rVV10 without spin, then relaxed each glass's atoms and volume at 0 K. Springs kept the hot anions from pairing. So fast a quench leaves more disorder than a real glass has, and the composition may really crystallise or unmix.", "cell": "Number 2 of 6. One cell's values scatter about the glass's.", "atoms_in_the_cell": {"Ca": 13, "La": 4, "O": 61, "Si": 21}, "structure": {"method": "A learned potential's quench, last relaxed in r²SCAN+rVV10 by our DFT code.", "cubic_cell_side_angstrom": 10.993, "positions_angstrom": {"Ca": [[10.39, 10.69, 0.07], [2.68, 7.71, 2.69], [0.24, 2.92, 4.74], [6.67, 3.31, 4.37], [7.49, 7.71, 6.22], [9.27, 7.58, 10.94], [1.3, 2.37, 10.63], [9.55, 0.2, 5.12], [8.92, 2.39, 9.12], [6.52, 7.14, 2.88], [5.31, 0.13, 3.62], [4.4, 1.9, 1.23], [2.83, 5.52, 10.7]], "La": [[6.93, 10.42, 10.01], [1.77, 8.23, 6.75], [5.11, 3.1, 8.78], [4.99, 7.35, 8.62]], "O": [[8.73, 3.25, 1.84], [6.48, 1.91, 2.36], [5.38, 7.11, 6.06], [0.98, 0.76, 1.18], [5.54, 0.08, 6.08], [8.72, 0.64, 2.42], [8.9, 9.43, 6.57], [10.55, 7.7, 7.89], [3.77, 9.21, 7.04], [9.05, 3.61, 5.17], [0.76, 5.43, 7.24], [7.49, 5.76, 4.57], [0.21, 10.1, 7.66], [3.09, 8.64, 0.58], [2.04, 5.77, 1.82], [9.55, 5.53, 8.92], [10.1, 5.57, 3.89], [0.47, 8.62, 10.8], [9.72, 9.63, 3.32], [0.64, 0.97, 3.86], [4.47, 2.42, 4.3], [7.59, 1.3, 5.26], [2.5, 4.11, 8.84], [8.45, 9.57, 0.88], [5.13, 10.68, 0.73], [10.76, 1.55, 6.63], [2.53, 3.61, 6.16], [5.93, 3.31, 10.96], [8.64, 7.28, 2.25], [7.54, 5.55, 10.65], [4.78, 8.54, 2.38], [7.3, 6.72, 8.3], [7.23, 1.04, 8.06], [0.36, 3.59, 2.15], [5.57, 8.42, 10.68], [3.39, 1.62, 10.07], [7.11, 9.61, 3.34], [2.37, 10.1, 9.61], [4.43, 4.93, 4.84], [3.18, 0.61, 2.72], [9.34, 6.05, 6.32], [1.4, 9.71, 2.8], [4.98, 5.4, 9.97], [10.11, 5.58, 1.2], [5.79, 2.68, 6.64], [2.74, 3.5, 1.0], [5.68, 5.5, 1.62], [9.11, 9.42, 9.3], [7.4, 3.99, 8.53], [6.24, 9.24, 7.88], [10.87, 1.11, 9.27], [2.94, 7.18, 4.88], [0.41, 8.82, 5.09], [8.04, 1.34, 0.03], [2.46, 7.47, 9.33], [4.62, 0.17, 8.51], [0.21, 7.54, 2.73], [2.12, 0.92, 7.84], [10.3, 3.43, 10.68], [2.27, 3.84, 3.71], [3.34, 5.9, 7.08]], "Si": [[8.92, 5.17, 4.97], [9.97, 6.49, 2.57], [7.9, 1.82, 1.6], [4.68, 9.12, 0.88], [9.8, 9.22, 7.86], [7.87, 5.41, 9.04], [10.3, 6.11, 7.61], [3.51, 3.57, 4.75], [2.25, 4.68, 7.38], [1.9, 4.22, 2.16], [6.65, 1.31, 6.55], [4.09, 6.33, 5.6], [0.47, 0.75, 7.81], [10.06, 3.93, 1.17], [5.04, 10.13, 7.28], [3.1, 0.42, 9.06], [0.17, 8.96, 3.54], [2.0, 8.68, 10.34], [8.37, 10.0, 2.45], [1.59, 0.4, 2.65], [6.05, 4.92, 0.2]]}}, "density": {"method": "The volume that VASP's r²SCAN+rVV10 gave after the learned potential's quench.", "known_error": "It was 4% from the measured density (root mean square) in 45 oxide glasses and dense films.", "g_per_cm3": 3.3}, "thermal_conductivity": {"method": "Calculated by the harmonic theory of Allen and Feldman, in r²SCAN+rVV10 without spin, by our plane-wave PAW DFT code. That relaxed the cell's atoms again at its volume, to 0.003 eV/Å, and found its force constants by perturbation theory, at 500 eV and Γ. They were interpolated to 4×4×4 wavevectors, with the long-ranged forces of the Born charges. A mode's diffusivity sums its couplings to the others by the heat flux, and we gave that sum's delta function a Gaussian's standard deviation of 1.2 meV, which is four spacings of the lower half of the modes. The modes have Bose–Einstein statistics, and the structure is frozen at every temperature. Anharmonicity, the long free paths of sound waves, any electrons' heat and a film's interfaces are left out.", "known_error": "It usually reads low, and it failed its check on films. For about 55 bulk oxide glasses at room temperature, it gave a median 0.8 of the measured value, and 0.65 to 1.1 for eight in ten. About a quarter of those were measured as diffusivities, which we multiplied by our own heat capacities. For 19 oxide and nitride films the median was 0.8 too, but that range was 0.5 to 1.6, and it predicted the changes between one laboratory's films no better than assuming none. In–Zn and In–Ga–Zn oxides read 0.45 to 0.75, and no oxide of Hf or Zr could be checked. Other temperatures are nearly unchecked, and the cold values can be much lower still, as Si₃N₄'s was at 100 K.", "at_300_k_w_per_m_k": 0.785, "along_x_y_and_z_at_300_k_w_per_m_k": [0.811, 0.811, 0.734], "by_temperature_w_per_m_k": {"100 K": 0.442, "150 K": 0.587, "200 K": 0.679, "250 K": 0.741, "300 K": 0.785, "400 K": 0.845, "500 K": 0.882, "600 K": 0.905}}, "dielectric_response": {"method": "Perturbation theory in r²SCAN+rVV10 by our DFT code, on a shifted 2×2×2 mesh, with the ions' part from the harmonic modes at Γ. One soft mode can dominate that part in a cell.", "known_error": "These weren't themselves checked against measurements. In 356 oxide cells both constants were a median 2% above those of a method in VASP, whose static constant erred by about 25% against measured oxides. That one was 1.6 to 1.8 times too high for five of nine films with much La or Zr, and only 0.4 to 0.6 of the four highest measured constants, those of Nb₂O₅, SrTa₂O₆, LaLuO₃ and a bismuth borate.", "electronic_dielectric_constant": 2.83, "static_dielectric_constant": 9.62, "mean_born_charges_e": {"Ca": 2.42, "La": 3.83, "O": -1.84, "Si": 3.12}}, "run_times": ["r²SCAN+rVV10 relaxation, perturbation theory with a field and Allen–Feldman sums in our DFT code (99 atoms): 744 s on 16 vCPUs (AMD EPYC)."]}